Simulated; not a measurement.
{"formula": "BaSrAu3", "space_group": "Cmcm", "property": "Mössbauer parameters", "of": {"nucleus": "197Au"}, "method": {"name": "r²SCAN", "program": "dft", "known_error": "Those of linear gold(I) were 11 to 38% too small, and those of square-planar gold(III) up to 1.9 mm/s off, most of all where the measured one is near zero."}, "notes": ["Spin–orbit coupling is left out, which can move the gradients at and beside Au. In our tests it moved some heavy elements' by next to nothing, and Bi's in Bi₂Se₃ by over half.", "The line was fitted to shifts from −1.47 to +2.45 mm/s, so one outside that range may be further off."], "values": {"sites": {"Au1": {"isomer_shift_mm_per_s": null, "quadrupole_splitting_mm_per_s": 2.66, "Vzz_1e21_V_per_m2": 24.0, "asymmetry": 0.54, "Vzz_axis": "along a"}, "Au2": {"isomer_shift_mm_per_s": null, "quadrupole_splitting_mm_per_s": 3.01, "Vzz_1e21_V_per_m2": 28.2, "asymmetry": 0.14, "Vzz_axis": "along a"}, "Au3": {"isomer_shift_mm_per_s": null, "quadrupole_splitting_mm_per_s": 1.82, "Vzz_1e21_V_per_m2": 17.2, "asymmetry": 0.08, "Vzz_axis": "along a"}}}, "structure": {"cell": {"a": 4.245, "b": 29.002, "c": 4.706}, "sites": [["Ba", "4c", 0, 0.0724, 0.25], ["Sr", "4c", 0, 0.7956, 0.25], ["Au", "4c", 0, 0.3776, 0.25], ["Au", "4c", 0, 0.4742, 0.25], ["Au", "4c", 0, 0.6814, 0.25]], "relaxed_in": "r²SCAN", "starting_structure": "a calculated one from the Alexandria database"}, "ground_state": {"method": "r²SCAN", "program": "dft", "energy_above_hull_meV_per_atom": 6, "magnetic_order": "none"}, "notes_on_the_results": {"notes": ["The parameters are for atoms at rest. Velocities are for the γ ray of 77.3 keV. The splitting has the sign of eQVzz, for the ground level's tabulated quadrupole moment Q of +547 mb (Stone, IAEA, INDC(NDS)-0833, 2021). A site's number counts its element's sites in the structure's order.", "At Au1 the isomer shift comes out as +6.05 mm/s.", "At Au2 the isomer shift comes out as +5.52 mm/s.", "At Au3 the isomer shift comes out as +6.32 mm/s.", "By Löwdin's projections in the DFT code, Au1's d orbitals hold 9.74 electrons, and dxy + dx²−y² − (dxz + dyz)/2 − dz² is 0.00, with z along the axis of Vzz; Au2's d orbitals hold 9.75 electrons, and dxy + dx²−y² − (dxz + dyz)/2 − dz² is −0.01, with z along the axis of Vzz; Au3's d orbitals hold 9.73 electrons, and dxy + dx²−y² − (dxz + dyz)/2 − dz² is −0.01, with z along the axis of Vzz. These counts move charge from anions to cations, so they compare only between sites with like neighbours, and to about 0.03 electron. A positive imbalance makes Vzz more positive, but uneven p orbitals, which aren't counted, often outweigh it.", "The isomer shift is against a source in Pt, from the density at the nucleus by a straight line that is fitted to the measured shifts of 12 sites. It misses those by nearly a fifth of their range, so the shift isn't given as a value."]}, "run_times": {"this_property": ["r²SCAN single point with electric field gradients (10 atoms, 1,440 k-points): 67 s on 16 vCPUs (Intel Xeon).", "r²SCAN single point with electric field gradients on a coarser k-mesh as a check (10 atoms, 630 k-points): 70 s on 4 vCPUs (Intel Xeon).", "r²SCAN single point (10 atoms, 432 k-points): 17 s on 16 vCPUs (AMD EPYC).", "Together these used 27 vCPU-minutes."]}}